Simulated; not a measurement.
{"formula": "NH4NaLi2(SO4)2", "space_group": "C2", "property": "spin–orbit splittings at the band edges", "method": {"name": "r²SCAN with spin–orbit coupling", "program": "dft", "known_error": "In our tests on 11 semiconductors with no atom heavier than tellurium, r²SCAN's split-off energies were typically 5% under the measured ones (in Carrier and Wei, arXiv:cond-mat/0403409), while its gaps are usually too narrow, and its spin splittings have had only one test against measurement (Sakano et al., arXiv:1205.3005)."}, "notes": ["The bands, and so the gap, were made self-consistent with spin–orbit coupling, with no atom moved.", "Coordinates of k are in the reciprocal axes of the conventional cell.", "The remaining notes are on the crystal's structure and ground state.", "The gap in r²SCAN is typically 20 to 30% too narrow, by our tests."], "structure": {"cell": {"a": 27.674, "b": 4.963, "c": 8.232, "beta": 91.26}, "sites": [["Na", "2a", 0, 0, 0], ["Na", "4c", 0.1281, 0.9951, 0.1539], ["Li", "4c", 0.064, 0.4637, 0.847], ["Li", "4c", 0.1194, 0.4604, 0.5213], ["Li", "4c", 0.1898, 0.95, 0.4959], ["N", "2b", 0, 0.027, 0.5], ["N", "4c", 0.2128, 0.4718, 0.8457], ["H", "4c", 0.0146, 0.9125, 0.5923], ["H", "4c", 0.0266, 0.1468, 0.4519], ["H", "4c", 0.1883, 0.6265, 0.8285], ["H", "4c", 0.2087, 0.3246, 0.7599], ["H", "4c", 0.2071, 0.3931, 0.9602], ["H", "4c", 0.2471, 0.5502, 0.8391], ["S", "4c", 0.0509, 0.4672, 0.2033], ["S", "4c", 0.1127, 0.9579, 0.7461], ["S", "4c", 0.2072, 0.4568, 0.3123], ["O", "4c", 0.0006, 0.3672, 0.1949], ["O", "4c", 0.0524, 0.7635, 0.1925], ["O", "4c", 0.065, 0.841, 0.7832], ["O", "4c", 0.0731, 0.3727, 0.359], ["O", "4c", 0.0779, 0.3476, 0.0667], ["O", "4c", 0.1074, 0.2518, 0.7159], ["O", "4c", 0.1312, 0.8292, 0.5961], ["O", "4c", 0.1473, 0.9106, 0.8817], ["O", "4c", 0.1813, 0.327, 0.4482], ["O", "4c", 0.1897, 0.7374, 0.2942], ["O", "4c", 0.1972, 0.3002, 0.1619], ["O", "4c", 0.2404, 0.956, 0.6531]], "relaxed_in": "r²SCAN", "starting_structure": "a measured one from the Crystallography Open Database"}, "values": {"r²SCAN_gap_without_the_coupling_eV": 5.96, "r²SCAN_gap_with_the_coupling_eV": 5.96, "valence_top_at": "near k = (0.17, 0.5, −0.17)", "conduction_bottom_at": "Γ", "valence_spin_splitting_meV": 1, "valence_spin_splitting_coefficient_α_eV_Å": "under 0.05", "conduction_spin_splitting_meV": 0, "conduction_spin_splitting_coefficient_α_eV_Å": "under 0.05"}, "ground_state": {"method": "r²SCAN", "program": "dft", "energy_above_hull_meV_per_atom": 0, "magnetic_order": "none"}, "notes_on_the_results": {"notes": ["Without the coupling, neither edge is a threefold level that lies clear of the other bands, so no split-off energy is given.", "Spins at the valence edge: the band's two branches lie 1.3 meV apart. The edge lies 0.150 Å⁻¹ from the zone-boundary point k = (0.5, 0.5, 0), where time reversal makes them meet, and under 1 meV higher than the band there. Near that point they have no splitting that is linear in k, or one with a coefficient under 0.05 eV Å. The fit gives about 0.007, which is too small to be resolved here.", "Spins at the conduction edge: the band's two branches lie within 1 meV of each other. Near Γ they have no splitting that is linear in k, or one with a coefficient under 0.05 eV Å."]}, "run_times": {"this_property": ["r²SCAN+SOC single point with band energies (54 atoms, 25 k-points, with a search for the band edges over many further k-points): 2.5 min on 16 vCPUs (AMD EPYC)."]}}